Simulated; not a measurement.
{"formula": "CoPtO2", "space_group": "R-3m", "property": "phonon-limited electrical resistivity", "method": {"name": "Harmonic phonons and their coupling to the electrons by linear response in r²SCAN, without spin–orbit coupling, and then the Boltzmann equation, whose result our own script scales to the converged plasma energy", "program": "dft", "known_error": "In our tests it gave 0.35 to 1.6 times the measured resistivities of 37 compounds, and typically 0.85 times."}, "notes": ["The mesh of phonons stands for a supercell 11 Å wide. The electrons' smearing of 0.4 eV, with which the phonons were calculated, can hide a weak charge-density wave.", "The resistivity that is given without an axis is the inverse of the conductivity's mean over directions, the mean free path is a mean too, and the plasma energy a root mean square.", "Spin–orbit coupling is left out, which may matter with Pt.", "In our tests on 20 superconductors, λ in r²SCAN was typically 1.5 times the value inferred from experiment."], "values": {"resistivity_300K_microohm_cm": 3.8, "resistivity_by_axis_300K_microohm_cm": {"a": 2.5, "c": 3600}, "resistivity_rise_300K_percent_per_K": 0.36, "resistivity_77K_microohm_cm": 0.65, "resistivity_of_8nm_wire_along_best_of_three_axes_300K_microohm_cm": 8.1, "current_weighted_mean_free_path_300K_nm": 58, "drude_lifetime_300K_fs": 56, "electronic_thermal_conductivity_by_wiedemann_franz_300K_W_per_m_K": 190, "plasma_energy_eV": 4.8, "root_mean_square_fermi_speed_1e6_m_per_s": 1.05, "states_of_both_spins_at_fermi_level_per_eV_per_atom": 0.08, "electron_phonon_coupling_lambda": 0.07, "transport_electron_phonon_coupling": 0.08, "phonon_energy_below_which_half_of_the_transport_coupling_lies_meV": 15}, "measured": ["The measured resistivity is 1.82 μΩ cm, in the basal plane, at room temperature, by multi-contact electrical measurement, on single crystals (Nandi et al., arXiv:1804.01896, 2018).", "A measured resistivity includes scattering by defects, and in a magnet by spins.", "Measured: resistivity 1.82 μΩ cm (in the basal plane, 295 K, ion-beam-patterned bars).", "Measured: resistivity 1.8 μΩ cm (delafossite 3R, single crystal, in the basal plane, 295 K, electrical transport).", "Measured: resistivity 2.1 μΩ cm (delafossite, single crystal, in the basal plane, 295 K, four-probe a.c. transport)."], "structure": {"cell": {"a": 2.823, "c": 17.786}, "sites": [["Co", "3a", 0, 0, 0], ["Pt", "3b", 0, 0, 0.5], ["O", "6c", 0, 0, 0.3877]], "relaxed_in": "r²SCAN", "starting_structure": "a calculated one from the Materials Project"}, "ground_state": {"method": "r²SCAN", "program": "dft", "energy_above_hull_meV_per_atom": 0, "magnetic_order": "none"}, "notes_on_the_results": {"notes": ["In μΩ cm, the resistivity is 1207 times the transport coupling, λ_tr, over the square of the plasma energy in eV, times 0.96 for how fully 300 K excites the phonons, and times 0.98 for the rest: the current favours the states that scatter least, and the bands change within kT of the Fermi level. The rise with temperature and the value at 77 K are by Ziman's formula, which at 77 K lay 10 to 80% above the full Boltzmann equation in our tests.", "The wire is a square one along a, the best of three directions at right angles, whose walls scatter every electron diffusely.", "The mean free path isn't scaled to the converged plasma energy, and its convergence with the mesh for the Fermi surface wasn't checked. With an eighth of the points on the mesh for the Fermi surface, the resistivity comes out 7% lower, and changes by up to 30% along single directions, and the wire's differs by 23%. That is usually mostly the coarser mesh's own error, and no error bar. The full mesh's density of states is within 3% of the converged one. The phonons' own mesh wasn't refined."]}, "run_times": {"this_property": ["r²SCAN single point (4 atoms, 256 k-points): 2 s on 4 vCPUs (AMD EPYC).", "r²SCAN relaxation (4 atoms, 1,323 k-points, 4 steps): 12 s on 4 vCPUs (AMD EPYC).", "r²SCAN relaxation (4 atoms, 5,776 k-points, 3 steps): 13 s on 16 vCPUs (AMD EPYC).", "r²SCAN DFPT electron–phonon coupling with its ground state, Boltzmann resistivity and Eliashberg equations (4 atoms, 864 k-points, 32-point q-mesh, 16,384-point fine k- and q-mesh): 49 min on 16 vCPUs (AMD EPYC).", "Together these used 13 vCPU-hours."]}}